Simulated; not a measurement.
{"formula": "Sr2Cu3Si5", "space_group": "Ibam", "property": "optical response and colour of a metal", "method": {"name": "r²SCAN", "program": "dft", "known_error": "In our tests on 21 metals, its reflectance near 633 nm missed the measured one by 4 percentage points in the median, but by 19 to 28 in copper, TiN and AuAl₂, and in an earlier test by 38 in VN."}, "notes": ["The spectrum is that of independent particles, without local fields or spin–orbit coupling. The free electrons' damping isn't calculated, but taken as 0.1 eV. The transitions between bands are smeared by 0.1 eV, and their lifetimes, which would smooth peaks and dips, are left out.", "A reflectance is a flat surface's at normal incidence, and the colour is that of its mirror reflection in daylight. They and ε are means over polarisations. The film is free-standing and has that mean ε, and the sunlight is AM1.5G. The sphere is far smaller than the wavelength, and a value for a range is a mean over photon energy. The dip is the lowest clear local minimum from 390 to 750 nm, and its place is only rough.", "r²SCAN puts the filled d bands of Cu too high, so any transitions from them begin too low, in a true metal by some tenths of an eV.", "The lowest plasmon is taken as the first energy at which ε₁ rises through zero with an ε₂ under 2, or under 5 if that zero is sharp. The strongest peak of energy loss can lie far higher. Over 8 eV ε₁ often grazes zero, so the plasmon can be many eV wide, and another zero could have counted. Its energy hasn't been tested against measurement."], "values": {"unscreened_plasma_energy_of_free_electrons_eV": 3.75, "least_unscreened_plasma_energy_over_polarisations_eV": 2.73, "polarisation_of_plasmon_and_onset": "along c", "lowest_plasmon_eV": 14.68, "interband_onset_eV": null, "reflectance_percent": {"450 nm": 49, "550 nm": 50, "633 nm": 50, "650 nm": 49}, "permittivity_at_633_nm": {"ε1": 5.3, "ε2": 19}, "dip_in_reflectance": {"wavelength_nm": 720, "reflectance_percent": 45}, "interband_ε2": {"0.5 eV": 85, "0.75 eV": 47, "1 eV": 27, "1.25 eV": 17, "1.5 eV": 14, "2 eV": 19, "3 eV": 16, "5 eV": 8.0}, "colour_CIELAB": {"L*": 76, "a*": 0, "b*": 1, "C*": 1}, "sunlight_absorbed_by_an_opaque_piece_percent": 44, "daylight_through_a_10_nm_film_percent": 25, "width_of_hyperbolic_range_eV": 0.0, "absorption_of_a_small_sphere_in_water_um2_per_um3": {"400 to 700 nm": 14, "700 to 1350 nm": 6.9}, "mean_interband_ε2_from_800_to_2500_nm": 34}, "structure": {"cell": {"a": 10.177, "b": 11.729, "c": 5.836}, "sites": [["Sr", "8j", 0.2459, 0.3756, 0], ["Cu", "4a", 0, 0, 0.25], ["Cu", "8j", 0.1232, 0.6295, 0], ["Si", "4b", 0.5, 0, 0.25], ["Si", "8g", 0, 0.2435, 0.25], ["Si", "8j", 0.1346, 0.1214, 0]], "relaxed_in": "r²SCAN", "starting_structure": "a guess, made by putting other elements into a known structure and scaling its cell"}, "ground_state": {"method": "r²SCAN", "program": "dft", "energy_above_hull_meV_per_atom": 50, "magnetic_order": "none"}, "notes_on_the_results": {"notes": ["The free electrons' plasma energy is 3.75 eV (2.7 along a, 3.5 along b and 4.8 along c). The plasmon is given for light polarised along c, where the crystal conducts best. That polarisation's ε₁ first rises through zero at 1.69 eV, but with an ε₂ of 14 that is too damped to count as a plasmon. The lowest zero that is sharp, or has little loss, is the plasmon at 14.68 eV.", "Up to 8 eV, the mean ε₂ of the transitions between bands has a local peak of 19 at 2.1 eV. For light polarised along c, the ε₂ of the transitions between bands is already over 1 at 0.3 eV, the lowest energy that is looked at, so no onset is given. A clear window, in which it stays under 1 just above the plasmon, is looked for only where the plasmon lies under 5 eV.", "At 633 nm, depending on the polarisation, it reflects 44% along a, 52% along b and 53% along c, a contrast of 9 points.", "Between 0.5 and 5 eV, a small sphere of it in water absorbs with its most prominent peak at 1.64 eV, where its cross-section for each volume is 10 μm² per μm³ and ε is −2.1 + 14i for the polarisation that absorbs most. By 5 eV that cross-section has risen further, to 67. The sphere's plasmon needs ε₁ near −3.5 and a small ε₂.", "From 2.03 eV to 3.86 eV, ε₁ is negative for one polarisation and positive for another, and that is the widest of several such stretches. But to count as hyperbolic it has to be larger in size than ε₂ in both, and no such range is 0.05 eV wide. Within that stretch it comes nearest at 3.52 eV, where ε is 2.6 + 14i along a, −2.8 + 12i along b and −4.9 + 14i along c.", "The remaining notes are on the crystal's structure and ground state.", "The crystal's relaxation began in space group C2/c with 20 atoms in the primitive cell, and ended within 0.03 Å of the higher symmetry of space group Ibam."]}, "run_times": {"this_property": ["r²SCAN single point with independent-particle optics (20 atoms, 180 k-points, 90-point k-mesh for the optics, 221 bands, k·p interpolation between the k-points): 64 s on 16 vCPUs (AMD EPYC)."]}}